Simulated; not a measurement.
{"formula": "Sr2CoTaO6", "space_group": "Fm-3m", "property": "point defect", "of": {"defect": "Ni on Ta's site"}, "method": {"name": "r²SCAN supercell at one k-point, searched from several starting structures in PBEsol, corrected for its size, and set against HSE06's band edges", "program": "VASP 6.6.1, with our DFT code for the band edges and the permittivity, and pydefect 0.10.1 for the correction", "known_error": "Twenty-nine levels of Ti to Cu, nearly all in tetrahedral semiconductors, were 0.2 eV from measured ones on average, but both in gaps of over 3.5 eV were 0.8 too high; formation energies were 0.5 eV off for Schottky and Frenkel pairs, nearly all in halides, and a like calculation of neutral oxygen vacancies was 0.8 eV off."}, "notes": ["Where Ni has a partly filled d or f shell, its levels are less sure, since r²SCAN misplaces such a shell.", "Only the nearest neighbours are listed, so longer bonds may be left out. The host's Co may turn high-spin beside a defect, which wasn't sought, so lower states may have been missed. HSE06 may make the gap of a non-magnetic compound of Co far too wide, as it does pyrite's by over 1 eV, so levels may lie nearer one edge or both than is given. The edges' error also passes into the formation energies of charged states, and of those with a shallow or localised carrier.", "The remaining notes are on the crystal's structure and ground state.", "The gap in r²SCAN is typically 20 to 30% too narrow, by our tests."], "caution": "Some of these results are doubtful; see the notes after them.", "structure": {"cell": {"a": 7.765}, "sites": [["Sr", "8c", 0.25, 0.25, 0.25], ["Co", "4a", 0, 0, 0], ["Ta", "4b", 0.5, 0.5, 0.5], ["O", "24e", 0.2461, 0, 0]], "relaxed_in": "r²SCAN", "starting_structure": "a calculated one from the Open Quantum Materials Database"}, "values": {"host_band_gap_eV": 3.98, "stable_charges": [0, -1, -2, -3], "further_charges_may_be_stable": true, "transition_levels": [{"charges": "0/-1", "above_valence_band_eV": null, "below_conduction_band_eV": null}, {"charges": "-1/-2", "above_valence_band_eV": 1.88, "below_conduction_band_eV": 2.1}, {"charges": "-2/-3", "above_valence_band_eV": 2.17, "below_conduction_band_eV": 1.81}], "formation_energy_with_fermi_level_at_valence_band_top_eV": {"0": null, "-1": 3.59, "-2": 5.48, "-3": 7.65}, "formation_energy_with_fermi_level_in_mid_gap_eV": 1.5, "growth_for_these_energies": {"favours_the_defect": "most", "chemical_potentials_from_elements_at_0_K_eV": {"Ni": -1.42, "Ta": -9.62}, "in_equilibrium_with": ["O₂ gas at 1000 K and 1 bar", "solid SrNiCo₂O₆ from our own calculations", "solid Sr₅Co₄O₁₂ from the Materials Project", "solid Sr₃NiTa₂O₉ from OQMD"]}, "unpaired_electrons": {"-1": 2, "-2": 3, "-3": 2}, "capture_of_a_carrier": {"charge_before": -1, "captures": "electron", "zero_phonon_line_eV": 2.1, "relaxation_energy_eV": 0.29, "mean_phonon_energy_meV": null, "huang_rhys_factor": null, "classical_barrier_to_nonradiative_capture_eV": null, "emission_peak_if_radiative_eV": 1.81, "emission_width_at_300_K_eV": 0.29}}, "ground_state": {"method": "r²SCAN", "program": "our DFT code", "energy_above_hull_meV_per_atom": 0, "magnetic_order": "none"}, "notes_on_the_results": {"notes": ["Charges from −1 to −4 were calculated, in a supercell of 60 atoms whose images lie 9.5 Å apart. There, at one mean-value k-point, away from Γ, VASP relaxed 21 defect structures with PBEsol, and then, with r²SCAN, the best at each charge that the defect held. A relaxation stops, often at its first step in the second functional, once it is predicted to gain under 4 meV more in the first or 8 meV in the second, and that gain is counted. One that runs out of steps may have up to 50 meV left. The size correction (after Kumagai and Oba) uses a static permittivity of 21.", "Aligned by the mean electrostatic potential, HSE06's valence-band top lies 1.56 eV below r²SCAN's, and its conduction-band bottom 0.79 eV above r²SCAN's, whose gap is 1.62 eV with the supercell's settings. These values leave out spin–orbit coupling, which narrows the ground state's gap by 0.03 eV. Unless it is said below, a deep level stays put while those edges move, so its depth changes by that edge's shift.", "It isn't known whether the defect can turn positive.", "At a charge of −3, with two unpaired electrons and 72% of the atoms' spin on one Ni, it has 6 O at 2.01 Å, where Ta had 6 O at 1.97 Å. At a charge of −2, with three unpaired electrons and 57% of the atoms' spin on one Ni, it has 6 O at 2.00 Å, where Ta had 6 O at 1.97 Å. At a charge of −1, with two unpaired electrons and 50% of the atoms' spin on one Ni, it has 6 O at 2.01 Å, where Ta had 6 O at 1.97 Å.", "At a charge of −1 the defect can capture an electron from the conduction-band bottom, which frees 2.10 eV. The atoms then move, by 4.7 amu^½ Å in mass-weighted distance, and give 0.29 eV to phonons, so the emission peaks at 1.81 eV. Of that relaxation, 0.21 eV is the correction for the cell's size, mostly for the ions' polarisation beyond it. The motion and its forces are only those within the cell. They relax too little within the cell for the phonons' energy to be told from noise, but by a classical estimate the band is 0.29 eV wide at half its height at 300 K. As it came, that energy is 39 meV, for a Huang–Rhys factor of 7.4, which is only for information. The two states' parabolas cross 2.8 eV up, which is the classical barrier to capture without light. Any error in HSE06's gap passes into these energies. This isn't the light of a transition within Ni's own d or f shells, which wasn't calculated. With so little relaxation the barrier can't be told from noise either. In our tests in GaN, this method's emission peaks were 0.15 to 0.9 eV too low.", "At a charge of 0 no state was found that holds the hole tightly, but it may well trap itself on Co, so that charge's energy and levels aren't settled.", "These numbers aren't settled, and are only for information. With the Fermi level at the valence-band top, the formation energy came out at 3.47 eV or less at a charge of 0. A bound isn't a run's energy, but that of the next charge with a weakly bound carrier added.", "O₂ is taken as no richer than at 1000 K and 1 bar, and all else is at 0 K. With the Fermi level less than 1.43 eV below the conduction-band bottom its energy is below zero, so it would form until it had pushed the Fermi level back."]}, "run_times": {"this_property": ["Our DFT code, r²SCAN single point (10 atoms, 5×5×5 k-mesh): 5 s on 4 vCPUs (AMD EPYC).", "Our DFT code, HSE06 single point with band energies (10 atoms, 5×5×5 k-mesh, bands at 1 k-point): 11 s on 16 vCPUs (AMD EPYC).", "Our DFT code, r²SCAN single point with band energies (10 atoms, 6×6×6 k-mesh, bands at 4 k-points): 6 s on 4 vCPUs (AMD EPYC).", "Our DFT code, r²SCAN DFPT Γ-point phonons, permittivity and Born charges with their ground state (10 atoms, 5×5×5 k-mesh, further k-points of its own for the field's response): 27 s on 16 vCPUs (AMD EPYC).", "pydefect, finite-size charge corrections, 27 runs: 2 to 4 s each on 4 vCPUs (AMD EPYC), summing to 80 s.", "Its runs, timed or not, include those on the perfect crystal, and any on an element, but not those behind its hull of competing phases."]}}